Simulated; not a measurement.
{"formula": "Pt2CrSe6", "space_group": "C2/m", "property": "phonon spectrum", "method": {"name": "harmonic phonons by finite displacements in r²SCAN+rVV10", "program": "The DFT code for the forces and phonopy 4.13 for the interpolation, with our own scripts for the force constants and sums", "known_error": "In our tests on crystals that r²SCAN makes magnetic metals, the highest optical frequency at Γ, without any longitudinal shift, was typically 4% from the measured one and at worst 19% (12 crystals), but it gave a stable ferromagnet (hcp Co) a large imaginary mode in two programs."}, "notes": ["The force constants are from frozen waves at 6 distinct wavevectors, on a superlattice that is at least 7 Å across. The softest waves were calculated again with more k-points.", "The electrons are smeared by 0.15 eV, which weakens any anomaly that comes from the Fermi surface.", "The sums over the modes are given whether or not the crystal survives to each temperature, and leave out anharmonicity, thermal expansion, the electrons' part and the spins' part.", "The k-points can move a metal's low modes far: in our tests a denser mesh raised one by half in one metal, and made a large imaginary one real in another.", "An instability that the Fermi surface causes between the calculated wavevectors could be missed, as could a weak one to a uniform strain.", "The Debye temperature is that of a Debye spectrum with the same mean frequency, and can lie far from the usual one, which rests on the sound waves.", "The dispersion's lines are in the reciprocal axes of the conventional cell, and run from Γ up to the wave that doubles the primitive cell. A point with * is interpolated, which is least sure for the lowest branches, and can make a real mode imaginary. On a superlattice under 10 Å across, a low mode with * can be off by half or more, as one was in our test of HfVGe.", "Wavevectors q are in the reciprocal axes of the conventional cell.", "The values leave out spin–orbit coupling.", "The remaining notes are on the crystal's structure and ground state.", "Without a U, r²SCAN+rVV10 can turn an insulating sulfide or selenide with moments into a metal, as r²SCAN did GaV₄S₈ in our tests, though most such metals had no gap in HSE06 either.", "r²SCAN+rVV10 can give a metal moments that are too large, or that the real one lacks, and can choose the wrong order."], "caution": "Some of these results are doubtful; see the notes after them.", "structure": {"cell": {"a": 11.425, "b": 3.69, "c": 10.235, "beta": 115.25}, "sites": [["Pt", "4i", 0.3367, 0, 0.67], ["Cr", "2a", 0, 0, 0], ["Se", "4i", 0.001, 0, 0.7544], ["Se", "4i", 0.3266, 0, 0.4205], ["Se", "4i", 0.3347, 0, 0.914]], "relaxed_in": "r²SCAN+rVV10", "starting_structure": "a calculated one from the Alexandria database"}, "values": {"has_imaginary_modes": false, "highest_frequency_cm-1": 256, "optical_frequencies_at_gamma_cm-1": [60, 65, 68, 71, 95, 115, 138, 155, 173, 175, 175, 181, 184, 200, 207, 208, 210, 212, 213, 216, 216, 233, 248, 253], "frequencies_at_zone_boundary_cm-1": {"q = (1, 0, 1/2)": [14, 21, 44, 65, 68, 74, 75, 95, 112, 139, 154, 170, 176, 176, 183, 187, 201, 204, 206, 208, 212, 214, 215, 217, 228, 248, 256], "q = (0, 0, 1/2)": [22, 25, 26, 37, 50, 68, 84, 95, 128, 137, 152, 172, 173, 176, 179, 179, 204, 207, 208, 209, 213, 215, 215, 216, 232, 249, 252], "q = (1, 0, 0)": [32, 39, 41, 46, 50, 66, 88, 90, 134, 138, 152, 169, 173, 176, 179, 184, 203, 206, 208, 210, 212, 214, 214, 218, 228, 249, 254], "q = (1/2, 1/2, 0)": [77, 79, 86, 92, 98, 103, 107, 137, 146, 150, 155, 171, 172, 172, 179, 180, 203, 203, 206, 207, 209, 209, 214, 215, 226, 251, 253], "q = (1/2, 1/2, 1/2)": [78, 78, 86, 90, 99, 103, 112, 136, 142, 153, 155, 172, 172, 173, 178, 179, 201, 205, 205, 206, 208, 211, 214, 215, 226, 250, 254]}, "dispersion_cm-1": {"(ζ, 0, 0)": {"ζ = 0": [0, 0, 0, 60, 65, 68, 71, 95, 115, 138, 155, 173, 175, 175, 181, 184, 200, 207, 208, 210, 212, 213, 216, 216, 233, 248, 253], "ζ = 1/2*": [21, 23, 35, 47, 53, 75, 82, 88, 127, 138, 153, 171, 174, 176, 176, 188, 202, 206, 207, 209, 212, 214, 215, 217, 231, 248, 253], "ζ = 1": [32, 39, 41, 46, 50, 66, 88, 90, 134, 138, 152, 169, 173, 176, 179, 184, 203, 206, 208, 210, 212, 214, 214, 218, 228, 249, 254]}, "(0, ζ, 0)": {"ζ = 0": [0, 0, 0, 60, 65, 68, 71, 95, 115, 138, 155, 173, 175, 175, 181, 184, 200, 207, 208, 210, 212, 213, 216, 216, 233, 248, 253], "ζ = 1/2*": [75, 80, 87, 89, 98, 103, 111, 139, 140, 152, 154, 171, 172, 174, 176, 182, 202, 204, 205, 207, 209, 210, 214, 215, 226, 252, 252], "ζ = 1": [32, 39, 41, 46, 50, 66, 88, 90, 134, 138, 152, 169, 173, 176, 179, 184, 203, 206, 208, 210, 212, 214, 214, 218, 228, 249, 254]}, "(0, 0, ζ)": {"ζ = 0": [0, 0, 0, 60, 65, 68, 71, 95, 115, 138, 155, 173, 175, 175, 181, 184, 200, 207, 208, 210, 212, 213, 216, 216, 233, 248, 253], "ζ = 1/4*": [11, 12, 30, 45, 48, 79, 79, 90, 123, 137, 154, 172, 173, 176, 177, 184, 202, 207, 209, 209, 212, 214, 215, 216, 232, 249, 252], "ζ = 1/2": [22, 25, 26, 37, 50, 68, 84, 95, 128, 137, 152, 172, 173, 176, 179, 179, 204, 207, 208, 209, 213, 215, 215, 216, 232, 249, 252]}}, "density_of_states": {"bin_width_cm-1": 20, "percent_of_modes": [0, 2, 4, 6, 10, 5, 5, 7, 16, 5, 27, 4, 8]}, "mean_frequency_cm-1": 161, "mean_frequency_by_element_cm-1": {"Pt": 138, "Cr": 201, "Se": 162}, "debye_temperature_of_the_mean_frequency_K": 309, "widest_gap_cm-1": 9, "branch_groups": [{"branches": 11, "range_cm-1": [0, 155], "kinetic_energy_percent": {"Se": 61, "Pt": 32}}, {"branches": 5, "range_cm-1": [164, 189], "kinetic_energy_percent": {"Se": 98}}, {"branches": 8, "range_cm-1": [198, 219], "kinetic_energy_percent": {"Se": 70, "Pt": 30}}, {"branches": 3, "range_cm-1": [226, 256], "kinetic_energy_percent": {"Cr": 71, "Se": 28}}], "zero_point_energy_meV_per_atom": 29.9, "vibrational_free_energy_meV_per_atom": {"50 K": 29, "100 K": 25, "200 K": 5, "298 K": -25, "600 K": -163, "1000 K": -405}, "vibrational_entropy_J_per_K_mol_atoms": {"50 K": 3.9, "100 K": 11.9, "200 K": 25.4, "298 K": 34.6, "600 K": 51.5, "1000 K": 64.1}, "isochoric_heat_capacity_J_per_K_mol_atoms": {"50 K": 7.2, "100 K": 16.1, "200 K": 22.1, "298 K": 23.6, "600 K": 24.6, "1000 K": 24.8}, "isochoric_specific_heat_at_298_K_J_per_g_K": 0.232, "mean_on_site_force_constant_N_per_m": {"Pt": 269, "Cr": 139, "Se": 135}, "rms_displacement_along_one_axis_at_298_K_Å": {"Pt": 0.085, "Cr": 0.104, "Se": 0.097}, "rms_displacement_along_one_axis_at_0_K_Å": {"Pt": 0.03, "Cr": 0.046, "Se": 0.041}, "rms_displacement_by_axis_at_298_K_Å": {"Pt": {"a": 0.093, "b": 0.081, "c": 0.089}, "Cr": {"a": 0.107, "b": 0.104, "c": 0.103}, "Se": {"a": 0.097, "b": 0.097, "c": 0.1}}}, "ground_state": {"method": "r²SCAN+rVV10", "program": "dft", "energy_above_hull_meV_per_atom": 39, "magnetic_order": "ferromagnetic"}, "notes_on_the_results": {"notes": ["The zone's boundary is listed only where a wave doubles the cell. The softest mode there has 53% of its kinetic energy on Se and 40% on Pt, and moves the atoms mostly along b.", "The displacements are rough, since they rest on long waves that slide layers, chains or molecules past one another.", "The forces are those of its calculated ferromagnetic order at 0 K."]}, "run_times": {"this_property": ["r²SCAN+rVV10 single point, 102 runs (spin-polarised): from 31 s (9 atoms, 336 k-points) to 6.8 min (18 atoms, 432 k-points) on 16 vCPUs, summing to 3.5 h.", "phonopy, phonon spectrum and thermal properties from given force constants (9 atoms): 2 s on 4 vCPUs (AMD EPYC).", "phonopy, phonon density of states from given force constants (9 atoms): 2 s on 4 vCPUs (AMD EPYC).", "phonopy, phonon dispersion from given force constants (9 atoms): 2 s on 4 vCPUs (AMD EPYC).", "Together these used 57 vCPU-hours."]}}